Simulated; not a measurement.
{"formula": "LiH3As2O7", "space_group": "C2/m", "property": "lattice thermal conductivity", "of": {"temperature_K": 300}, "method": {"name": "the phonons' Boltzmann equation with three-phonon, four-phonon and isotope scattering, and wave-like tunnelling between branches, on forces from r²SCAN", "program": "The DFT code, phono3py 4.13 and FourPhonon 1.3, with our own scripts for the force constants", "known_error": "In our tests near 300 K, some in PBEsol, crystals that were too anharmonic for this method or had imaginary modes came out at 0.3 to 4 times the measured value."}, "notes": ["An element's sites are numbered in the order in which the structure lists them.", "Wavevectors q are in the reciprocal axes of the conventional cell.", "The remaining notes are on the crystal's structure and ground state.", "The gap in r²SCAN is typically 20 to 30% too narrow, by our tests."], "caution": "Some of these results are doubtful; see the notes after them.", "values": {"conductivity_W_per_m_K": null}, "structure": {"cell": {"a": 11.465, "b": 9.175, "c": 5.62, "beta": 115.52}, "sites": [["Li", "4g", 0, 0.1512, 0], ["H", "4i", 0.3121, 0, 0.6743], ["H", "8j", 0.1309, 0.1522, 0.5058], ["As", "4h", 0, 0.3472, 0.5], ["As", "4i", 0.2707, 0, 0.0443], ["O", "4i", 0.1336, 0, 0.0674], ["O", "4i", 0.2325, 0, 0.7106], ["O", "4i", 0.4233, 0, 0.5902], ["O", "8j", 0.0747, 0.2197, 0.3709], ["O", "8j", 0.1368, 0.346, 0.8389]], "relaxed_in": "r²SCAN", "starting_structure": "a measured one from the Crystallography Open Database"}, "ground_state": {"method": "r²SCAN", "program": "dft", "energy_above_hull_meV_per_atom": 0, "magnetic_order": "none"}, "notes_on_the_results": {"notes": ["The conductivity isn't settled, since the calculation gives its phonons a mean width of 10.7% of their frequencies, which is too wide for the method, whose limit is 8%. That width may be the method's error, since the crystal has stiff bonds, with phonons up to 3577 cm⁻¹, and where such bonds swing, as in a molecular ion, this method can overstate four-phonon scattering. Without four-phonon scattering, whose calculated rates are unsure once they are so high, the mean width would be 1.8%. The fitted force constants give no imaginary phonon.", "The solution itself came to 2.35 W/(m K), as a mean over directions. That and the figures below may be far off, and count as no values. In our tests, crystals that were too anharmonic mostly came out at 0.4 to 0.9 times their measured conductivities, but CuI at 4 times. The force constants were fitted to the forces in 70 randomly displaced supercells, with Born charges found by perturbation theory with r²SCAN.", "By direction, the solution came to 2.29 W/(m K) along a, 1.91 along b and 2.43 along c, and its principal values are 1.91, 2.07 and 3.08. The lowest lies along b.", "The heat capacity is 2.39 MJ/(m³ K). In displacements as large as classical thermal motion's, the cubic forces are 15% of the harmonic ones. The strongest bonds set that figure, which says little of a loosely held atom. Over all the modes, most of which carry little heat, the phonons' widths are on average 10.7% of their frequencies, and would be 1.8% without four-phonon scattering. Four-phonon collisions make 47% of the scattering of those that carry the heat.", "Half of the heat is carried by phonons below 51 cm⁻¹, and nine tenths below 200, in a spectrum that reaches 3577 and whose widest gap runs from 1271 to 2729. Half is carried by free paths of over 20 nm, in modes that hold 0.72% of the heat capacity. Half is carried by phonons that are faster than 2.5 km/s, and half by those that live longer than 7.3 ps. These medians follow whichever modes still carry the heat, so more scattering can raise them.", "By frequency, in steps of 50 cm⁻¹ from zero, the shares of the heat are 48, 35, 3, 4, 4 and 3%, with 4% above 300. By branch, counted from the lowest at each wavevector, the first 6 carry 27, 30, 16, 6, 3 and 2%, and the other 72 together 15%.", "These are the 8 modes with the largest shares of the heat on this mesh of 210 wavevectors, each with its number of equivalent wavevectors, its frequency, speed and lifetime, and their joint share: branch 2 at q = (0, 0, 1/7), ×2, 30 cm⁻¹, 3.2 km/s, 26 ps, 4.0%; branch 2 at q = (0, 1/5, 1/7), ×4, 34 cm⁻¹, 3.0 km/s, 18 ps, 4.0%; branch 1 at q = (0, 1/5, 0), ×2, 15 cm⁻¹, 2.1 km/s, 74 ps, 3.8%; branch 3 at q = (0, 0, 1/7), ×2, 46 cm⁻¹, 4.5 km/s, 12 ps, 3.5%; branch 1 at q = (0, 1/5, 1/7), ×4, 28 cm⁻¹, 2.5 km/s, 21 ps, 3.1%; branch 3 at q = (0, 1/5, 0), ×2, 29 cm⁻¹, 3.8 km/s, 18 ps, 2.9%; branch 1 at q = (0, 0, 1/7), ×2, 29 cm⁻¹, 3.2 km/s, 16 ps, 2.4%; branch 2 at q = (1/3, 0, −1/7), ×2, 32 cm⁻¹, 2.7 km/s, 20 ps, 2.4%. The modes nearest Γ also stand for the longer waves that the mesh misses, so their shares, and those of the lowest frequencies, depend on the mesh. The four-phonon rates are sampled at random, so the lifetime and share of a mode that is scattered mostly that way can be far off.", "It would be 97% higher without four-phonon scattering, the same with one isotope of each element, and the same by relaxation times, which treat every collision as resisting the flow. The rise without four-phonon scattering is more than those collisions' share suggests, partly since it rests on modes with little other scattering, which are sampled coarsely. Tunnelling between modes gives 21% of it, or 0.49 W/(m K), which is left out of the shares of the heat above. Our own correction for the longest sound waves, which phono3py's mesh samples poorly, gives 14% of the conductivity. In grains of 100 nm, whose walls scatter every phonon, it is 1.93 W/(m K), or 82% as much. That includes 0.49 W/(m K) of tunnelling, which was calculated again with the walls' scattering added to the modes' widths. Of the heat in those grains, tunnelling aside, half is carried below 54 cm⁻¹ and nine tenths below 238, and the lowest three branches carry 67%. With tunnelling, the conductivity within such a grain is 1.96 W/(m K) along a, 1.53 along b and 1.93 along c. Tunnelling isn't calculated again for the mean values without four-phonon scattering and with one isotope of each element, but is held at 0.49 W/(m K).", "By the fitted force constants, the lowest optical mode at Γ is 53 cm⁻¹, with 54% of its kinetic energy on O (34% on O4) and 44% on As (25% on As2 and 19% on As1); and the lowest mode of the waves that double the cell, at q = (1/2, 1/2, 0), is 44 cm⁻¹, with 57% of its kinetic energy on As (31% on As1 and 26% on As2) and 41% on O (13% on O4 and 12% on O5). A mode can be low because its atoms are heavy, so these shares needn't show which atom is held most loosely.", "At 300 K its phonons are strongly damped. Heat then also shifts their frequencies, which is left out, and can change the value by a third or more. The widths and the four-phonon share may be too high, and the conductivity too low, since the crystal has stiff bonds, with phonons up to 3577 cm⁻¹, and where such bonds swing, as in a molecular ion, this method can overstate four-phonon scattering. Hydrogen's zero-point motion is large, and its effect on the force constants is left out. In our test, r²SCAN gave LiH 1.5 times its measured conductivity, and NaH 3 times a pressed pellet's.", "A separate calculation of its harmonic spectrum, by frozen waves, found no imaginary mode at its own wavevectors."]}, "run_times": {"this_property": ["Drawing of randomly displaced supercells: 3 s on 4 vCPUs (Intel Xeon).", "r²SCAN single point, 74 runs: from 6 s (78 atoms, 6 k-points) to 27 s (130 atoms, 2×2×2 k-mesh) on 16 vCPUs (AMD EPYC), summing to 15 min.", "r²SCAN DFPT permittivity and Born charges with their ground state (26 atoms, 36 k-points, further k-points of its own for the field's response): 16 s on 16 vCPUs (AMD EPYC).", "phono3py and FourPhonon, phonon Boltzmann transport with three-phonon scattering and randomly sampled four-phonon processes, after a fit of force constants to given forces (26 atoms, 210 three-phonon q-points): 12 min on 16 vCPUs (AMD EPYC).", "Together these used 7.3 vCPU-hours."]}}